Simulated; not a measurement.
{"formula": "FePd5Se", "space_group": "P4/mmm", "property": "plasma frequency and Fermi velocity", "method": {"name": "r²SCAN", "program": "The DFT code and BoltzTraP2 26.3.1", "known_error": "In our tests on 28 metals, its plasma frequencies missed the measured ones by 13% in the median and were mostly too high, most of all in the magnets Fe and FeSn, at 1.7 and 2.6 times the measured."}, "notes": ["BoltzTraP2 interpolated the bands from 255 irreducible k-points. The sums over the Fermi surface are at 300 K, without spin–orbit coupling. The plasma frequency is Drude's, unscreened. All electrons are taken to have one mean free path λ, which isn't calculated. Correlations that make electrons heavier are left out.", "These are the figures of the magnetic order that is given, and can change much with that order.", "The remaining notes are on the crystal's structure and ground state.", "r²SCAN can give a metal moments that are too large, or that the real one lacks, and can choose the wrong order."], "structure": {"cell": {"a": 3.95, "c": 7.051}, "sites": [["Fe", "1a", 0, 0, 0], ["Pd", "1c", 0.5, 0.5, 0], ["Pd", "4i", 0, 0.5, 0.2669], ["Se", "1d", 0.5, 0.5, 0.5]], "relaxed_in": "r²SCAN", "starting_structure": "a calculated one from the Alexandria database"}, "values": {"plasma_frequency_eV": 2.54, "rms_fermi_velocity_1e5_m_per_s": 2.56, "resistivity_times_mean_free_path_1e-16_ohm_m2": 22.2, "lowest_plasma_frequency_eV": 2.23, "highest_plasma_frequency_eV": 2.68, "resistivity_times_mean_free_path_along_best_axis_1e-16_ohm_m2": 19.2, "resistivity_times_mean_free_path_along_worst_axis_1e-16_ohm_m2": 32.4}, "ground_state": {"method": "r²SCAN", "program": "dft", "energy_above_hull_meV_per_atom": 29, "magnetic_order": "antiferromagnetic"}, "notes_on_the_results": {"notes": ["The plasma frequency is 2.68 eV in the ab plane and 2.23 along c, with a root mean square of 2.54. On their own k-mesh, these sums have 0.59 states per eV and atom at the Fermi level.", "The resistivity times λ is 19.2 × 10⁻¹⁶ Ω m² in the ab plane and 32.4 along c, with a harmonic mean of 22.2."]}, "run_times": {"this_property": ["r²SCAN single point with band energies, 5 runs (14 atoms, 392 k-points, spin-polarised): from 19 s (bands at 45 k-points) to 71 s (bands at 320 k-points) on 16 vCPUs (AMD EPYC), summing to 3.8 min.", "BoltzTraP2, band interpolation and Boltzmann transport, 3 runs (14 atoms, 18 bands): from 4 s (255 irreducible k-points) to 5 s (110 irreducible k-points) on 4 vCPUs (AMD EPYC), summing to 14 s.", "Together these used 62 vCPU-minutes."]}}